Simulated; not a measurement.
{"formula": "BiCd2ZrO6", "space_group": "R3", "property": "band gap", "method": {"name": "HSE06, without phonons or spin–orbit coupling", "program": "dft", "known_error": "We have no test on such magnets, and in our tests on 44 magnetic insulators of 3d metals HSE06 missed the measured gap by 0.7 eV on average."}, "notes": ["The least direct gap is taken within one spin.", "Spin–orbit coupling, which is left out, may narrow or close this gap.", "In our tests on 266 insulators with bismuth, it took 0.45 eV off the gap in the median, and up to 1.7.", "HSE06 with spin–orbit coupling isn't set up here for magnets.", "Coordinates of k are in the reciprocal axes of the conventional cell.", "The remaining notes are on the crystal's structure and ground state.", "Without a U, r²SCAN can turn an insulating oxide or halide with moments into a metal.", "r²SCAN can give a metal moments that are too large, or that the real one lacks, and can choose the wrong order."], "caution": "The crystal's structure or ground state is in some doubt; see the notes after the results.", "values": {"band_gap_eV": 0.27, "gap_type": "between opposite spins", "valence_top_at": "zone-boundary point k = (0.5, 0, 0.5)", "conduction_bottom_at": "Γ", "least_direct_gap_eV": 1.89, "least_direct_gap_at": "Γ", "band_gap_with_spin_orbit_eV": null, "sizes_of_the_largest_moments_within_atomic_spheres_μB": {"O": 0.16, "Bi": 0.12}}, "structure": {"cell": {"a": 5.675, "c": 14.792}, "sites": [["Bi", "3a", 0, 0, 0], ["Cd", "3a", 0, 0, 0.2229], ["Cd", "3a", 0, 0, 0.722], ["Zr", "3a", 0, 0, 0.5005], ["O", "9b", 0.008, 0.6268, 0.7679], ["O", "9b", 0.0231, 0.2981, 0.5978]], "relaxed_in": "r²SCAN", "starting_structure": "a calculated one from the Alexandria database"}, "ground_state": {"method": "r²SCAN", "program": "dft", "energy_above_hull_meV_per_atom": 75, "band_gap_eV": 0.0, "band_gap_with_spin_orbit_eV": 0.0, "magnetic_order": "ferromagnetic", "kind_of_order_is_decided_in_this_method": false}, "notes_on_the_results": {"notes": ["The valence top is in the majority spin, and the conduction bottom in the other.", "The remaining notes are on the crystal's structure and ground state.", "The magnetic order is undecided, since no order with opposed spins was tried.", "By the formula's charges, its Bi has a partly filled s shell, so in the real crystal those ions may split into two valences, and have no moments. In our tests the lowest forms of BaBiO₃, SrBiO₃ and BiO₂ had two Bi sites and no moments."]}, "run_times": {"this_property": ["HSE06 single point with band energies, 2 runs (10 atoms, 5×5×5 k-mesh, spin-polarised): 71 s (bands at 3 k-points) and 92 s (bands at 4 k-points) on 16 vCPUs (Intel Xeon)."]}}